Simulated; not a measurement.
{"formula": "Fe4Pt5Cu", "space_group": "P4/mmm", "property": "orbital make-up of the electronic states", "method": {"name": "r²SCAN, with Löwdin's projections of the states", "program": "our DFT code", "known_error": "In our tests on 61 crystals, our DFT code and VASP agreed within 0.05 eV on a centre and 1 point on a share nine times in ten, but another choice of orbitals often changes a share by 10 to 60% of itself, and typically moves a centre by 0.1 eV, or by 0.3 for an early metal's d and 0.7 for a metal's p."}, "notes": ["Our DFT code projects the states on free atoms' orbitals, made orthogonal by Löwdin's method, and our own script averages over energy, so counts and shares are approximate.", "A shell's centre is the mean energy of the middle 80% of its filled states, over all its element's atoms, and its marks are the means around their 10% and 90% points. Its count includes its share of the bonds, so a formally empty shell has one too.", "Energies are from the Fermi level, and states are counted down to −12 eV. A shell may have gaps between its marks, so its centre is a mean and needn't be a level. Weight in a distant band can pull a mark far out, and the centre too.", "Densities of states are of both spins, and are converged to about 5%, except beside narrow peaks and in dips. Those at the Fermi level are averaged over about 0.1 eV, so beside a steep edge they take in its tail.", "The rest of the states lies in shells that aren't named, such as most elements' outer s, or in no orbital, as between the atoms. Most metals' empty p shells aren't projected on, so their neighbours' counts and shares take in part of that weight.", "These states are calculated without spin–orbit coupling, which would split Pt 5d.", "The remaining notes are on the crystal's structure and ground state.", "r²SCAN puts the magnetic metals Cr, Fe and Co too low in energy beside many of their compounds, so one that has been made can seem unstable, most of all where that element is among its competing phases.", "r²SCAN can give a metal moments that are too large, or that the real one lacks, and can choose the wrong order."], "structure": {"cell": {"a": 2.741, "c": 18.391}, "sites": [["Fe", "2g", 0, 0, 0.1009], ["Fe", "2g", 0, 0, 0.3029], ["Pt", "1c", 0.5, 0.5, 0], ["Pt", "2h", 0.5, 0.5, 0.2017], ["Pt", "2h", 0.5, 0.5, 0.4012], ["Cu", "1b", 0, 0, 0.5]], "relaxed_in": "r²SCAN", "starting_structure": "a calculated one from the Alexandria database"}, "values": {"filled_shells": {"Fe 3d": {"electrons_per_atom": 6.5, "centre_eV": -3.34, "lower_mark_eV": -5.6, "upper_mark_eV": -0.7}, "Pt 5d": {"electrons_per_atom": 9.1, "centre_eV": -3.67, "lower_mark_eV": -6.0, "upper_mark_eV": -1.2}, "Cu 3d": {"electrons_per_atom": 9.7, "centre_eV": -2.38, "lower_mark_eV": -4.3, "upper_mark_eV": -1.0}}, "states_at_the_fermi_level_per_eV_per_atom": 0.59, "mean_states_per_eV_per_atom_in_ranges_from_the_fermi_level": {"−1.5 to 0 eV": 1.0, "−0.3 to 0 eV": 0.68, "0 to 0.3 eV": 0.52, "0 to 1.5 eV": 0.71}, "shares_at_the_fermi_level_percent": {"Fe 3d": 56, "Pt 5d": 22, "Cu 3d": 3, "the rest": 19}, "states_at_the_fermi_level_per_eV_per_atom_of_its_element": {"Fe 3d": 0.83, "Pt 5d": 0.26, "Cu 3d": 0.2}}, "ground_state": {"method": "r²SCAN", "program": "our DFT code", "energy_above_hull_meV_per_atom": 18, "magnetic_order": "ferromagnetic"}, "notes_on_the_results": {"notes": ["Within 1.5 eV of the Fermi level the density of states, per eV and atom and averaged over about 0.1 eV, is highest (1.35) at −1.35 eV. Within 1.5 eV of the Fermi level it is lowest (0.39) at +0.55 eV."]}, "run_times": {"this_property": ["Our DFT code, r²SCAN single point with density of states (10 atoms, 507 k-points, 2,304-point k-mesh for the density of states, spin-polarised): 48 s on 16 vCPUs (AMD EPYC)."]}}